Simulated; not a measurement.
{"formula": "Ba2NiRh3Sn4", "space_group": "P-4m2", "property": "plasma frequency and Fermi velocity", "method": {"name": "r²SCAN", "program": "The DFT code and BoltzTraP2 26.3.1", "known_error": "In our tests on 28 metals, its plasma frequencies missed the measured ones by 13% in the median and were mostly too high, most of all in the magnets Fe and FeSn, at 1.7 and 2.6 times the measured."}, "notes": ["BoltzTraP2 interpolated the bands from 594 irreducible k-points. The sums over the Fermi surface are at 300 K, without spin–orbit coupling. The plasma frequency is Drude's, unscreened. All electrons are taken to have one mean free path λ, which isn't calculated. Correlations that make electrons heavier are left out."], "values": {"plasma_frequency_eV": 3.81, "rms_fermi_velocity_1e5_m_per_s": 4.17, "resistivity_times_mean_free_path_1e-16_ohm_m2": 15.0, "lowest_plasma_frequency_eV": 1.95, "highest_plasma_frequency_eV": 4.46, "resistivity_times_mean_free_path_along_best_axis_1e-16_ohm_m2": 10.9, "resistivity_times_mean_free_path_along_worst_axis_1e-16_ohm_m2": 58.5}, "structure": {"cell": {"a": 4.671, "c": 10.636}, "sites": [["Ba", "2g", 0, 0.5, 0.2414], ["Ni", "1a", 0, 0, 0], ["Rh", "1b", 0.5, 0.5, 0], ["Rh", "2g", 0, 0.5, 0.6276], ["Sn", "1c", 0.5, 0.5, 0.5], ["Sn", "1d", 0, 0, 0.5], ["Sn", "2g", 0, 0.5, 0.886]], "relaxed_in": "r²SCAN", "starting_structure": "a calculated one from the Alexandria database"}, "ground_state": {"method": "r²SCAN", "program": "dft", "energy_above_hull_meV_per_atom": 59, "magnetic_order": "none"}, "notes_on_the_results": {"notes": ["The plasma frequency is 4.46 eV in the ab plane and 1.95 along c, with a root mean square of 3.81. On their own k-mesh, these sums have 0.74 states per eV and atom at the Fermi level.", "The resistivity times λ is 10.9 × 10⁻¹⁶ Ω m² in the ab plane and 58.5 along c, with a harmonic mean of 15.0."]}, "run_times": {"this_property": ["r²SCAN single point with band energies (10 atoms, 196 k-points, bands at 40 k-points): 38 s on 4 vCPUs (AMD EPYC).", "r²SCAN single point with band energies, 6 runs (10 atoms, 196 k-points): from 17 s (bands at 105 k-points) to 48 s (bands at 320 k-points) on 16 vCPUs (AMD EPYC), summing to 3.1 min.", "BoltzTraP2, band interpolation and Boltzmann transport, 4 runs (10 atoms, 9 bands): from 4 s (40 irreducible k-points) to 6 s (594 irreducible k-points) on 4 vCPUs (AMD EPYC), summing to 20 s.", "Together these used 54 vCPU-minutes."]}}